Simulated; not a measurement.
{"formula": "HfCr2Al4", "space_group": "I4/mmm", "property": "optical response and colour of a metal", "method": {"name": "r²SCAN", "program": "dft", "known_error": "In our tests on 21 metals, its reflectance near 633 nm missed the measured one by 4 percentage points in the median, but by 19 to 28 in copper, TiN and AuAl₂, and in an earlier test by 38 in VN."}, "notes": ["The spectrum is that of independent particles, without local fields or spin–orbit coupling. The free electrons' damping isn't calculated, but taken as 0.1 eV. The transitions between bands are smeared by 0.1 eV, and their lifetimes, which would smooth peaks and dips, are left out.", "A reflectance is a flat surface's at normal incidence, and the colour is that of its mirror reflection in daylight. They and ε are means over polarisations. The film is free-standing and has that mean ε, and the sunlight is AM1.5G. The sphere is far smaller than the wavelength, and a value for a range is a mean over photon energy. The dip is the lowest clear local minimum from 390 to 750 nm, and its place is only rough.", "These are the figures of the magnetic order that is given, and can change much with that order. The plasma energy and colour can be far off if the moments are false.", "The remaining notes are on the crystal's structure and ground state.", "r²SCAN puts the magnetic metals Cr, Fe and Co too low in energy beside many of their compounds, so one that has been made can seem unstable, most of all where that element is among its competing phases.", "r²SCAN can give a metal moments that are too large, or that the real one lacks, and can choose the wrong order."], "caution": "Some of these results are doubtful; see the notes after them.", "structure": {"cell": {"a": 6.573, "c": 5.075}, "sites": [["Hf", "2a", 0, 0, 0], ["Cr", "4d", 0, 0.5, 0.25], ["Al", "8h", 0.3047, 0.3047, 0]], "relaxed_in": "r²SCAN", "starting_structure": "a calculated one from the Alexandria database"}, "values": {"unscreened_plasma_energy_of_free_electrons_eV": null, "polarisation_of_plasmon_and_onset": "none, as they are those of the mean ε", "lowest_plasmon_eV": null, "interband_onset_eV": null, "reflectance_percent": {"450 nm": 51, "550 nm": 48, "633 nm": 52, "650 nm": 52}, "permittivity_at_633_nm": {"ε1": 6.4, "ε2": 24}, "dip_in_reflectance": {"wavelength_nm": 520, "reflectance_percent": 45}, "interband_ε2": {"0.5 eV": 60, "0.75 eV": 39, "1 eV": 29, "1.25 eV": 25, "1.5 eV": 28, "2 eV": 23, "3 eV": 18, "5 eV": 11}, "colour_CIELAB": {"L*": 75, "a*": 5, "b*": -2, "C*": 6}, "sunlight_absorbed_by_an_opaque_piece_percent": 47, "daylight_through_a_10_nm_film_percent": 23, "width_of_hyperbolic_range_eV": 0.0, "absorption_of_a_small_sphere_in_water_um2_per_um3": {"400 to 700 nm": 10, "700 to 1350 nm": 4.1}, "mean_interband_ε2_from_800_to_2500_nm": 33}, "ground_state": {"method": "r²SCAN", "program": "dft", "energy_above_hull_meV_per_atom": 81, "magnetic_order": "antiferromagnetic"}, "notes_on_the_results": {"notes": ["In this method it is a semimetal, whose few free carriers depend on how the Fermi level is smeared. Their plasma energy comes out about 1.2 eV (1.2 across c and 1.0 along c), which is too rough to count as a value, and the plasmon gets none either.", "Up to 8 eV, the mean ε₂ of the transitions between bands has local peaks of 58 at 0.5 eV and 22 at 2.7 eV. It is already over 1 at 0.3 eV, the lowest energy that is looked at, so no onset is given.", "At 633 nm, by axis, ε is 6.8 + 18i across c and 5.7 + 35i along c. Depending on the polarisation, it reflects 48% across c and 60% along c, a contrast of 12 points.", "The absorption of a small sphere of it in water has no strong, clear peak between 0.5 and 5 eV, but rises to 49 μm² per μm³ by 5 eV. The sphere's plasmon needs ε₁ near −3.5 and a small ε₂.", "From 2.83 eV to 3.25 eV, ε₁ is negative for one polarisation and positive for another, and that is the widest of several such stretches. But to count as hyperbolic it has to be larger in size than ε₂ in both, and no such range is 0.05 eV wide. Within that stretch it comes nearest at 3.04 eV, where ε is 6.3 + 17i across c and −6.3 + 19i along c."]}, "run_times": {"this_property": ["r²SCAN single point with independent-particle optics (14 atoms, 384 k-points, 96-point k-mesh for the optics, 164 bands, k·p interpolation between the k-points, spin-polarised): 58 s on 16 vCPUs (AMD EPYC)."]}}